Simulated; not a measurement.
{"material": "amorphous Si₈₂Al₁₈ oxynitride with 23% N", "family": "silicate glasses and oxynitrides", "design": {"base": "Si", "second": "Al", "second_percent": 18, "third": null, "third_percent": 0, "fourth": null, "fourth_percent": 0, "nitrogen": 23}, "nominal_atomic_percent": {"Al": 6.63, "N": 14.52, "O": 48.62, "Si": 30.22}, "method": "One cell of this glass, which learned potentials quenched from the melt and DFT then relaxed. One cell's values scatter about the glass's. Springs kept the hot anions from pairing. So fast a quench leaves more disorder than a real glass has, and the composition may really crystallise or unmix. VASP then calculated the cells in r²SCAN+rVV10 at one k-point, without spin. A cell counts as relaxed if no force is over 0.15 eV/Å. A learned potential proposes how the ions follow a strain or a field, and directions in which it slides are pinned. That can leave one cell's modulus a fifth too high. The moduli are Voigt's averages, an upper bound. Neighbours are counted within 1.32 times the cation's usual distance to its three nearest anions, and their means are over the cations. The mean bond length averages each kind of bond's median. The formation energy is from the elements' crystals and molecules, whose runs had their own cutoff and k-meshes, with no correction. The electrons' responses are plain r²SCAN's. The spectrum is of independent electrons on a finer mesh, with the empty bands raised by HSE06's shift. Tauc's line is fitted where α is 30,000 to 200,000 per cm, and no gap is given where it ends well below the cells' lowest transitions. The index is at 633 nm, from ε∞ in a finite field, with that spectrum's dispersion.", "check_against_measurements": {"summary": "Against measurements on dense films and bulk glasses of oxides and oxynitrides, this method's mean error, and its root-mean-square error in a change, were: density 1% low and 5% (45 cases); Young's modulus 18% low and 21% (29 cases); index 1% high and 3% (34 cases); dielectric constant κ 3% low and 37% (76 cases); Tauc gap 13% low and 23% (31 cases, and 1 with no value). Over amorphous materials of all sorts, they were 1% high and 2% for 50 bond lengths, and 1% high and 13% for 53 coordination numbers. No formation energy or thermal conductivity was compared.", "properties": {"density": {"bar": "met", "least_change_taken_as_resolved": "12%"}, "Young's modulus": {"bar": "missed, with an error in a change of 21% (23% among films), against a bar of 11% and 64% for predicting no change", "least_change_taken_as_resolved": "26%"}, "refractive index": {"bar": "missed, with an error in a change of 4.1% among films, against a bar of 3.5% and 19% for predicting no change", "least_change_taken_as_resolved": "7%"}, "dielectric constant κ": {"bar": "missed, with an error in a change of 37% (45% among films), against a bar of 15% and 90% for predicting no change", "least_change_taken_as_resolved": "57%"}, "Tauc gap": {"bar": "missed, with an error in a change of 23%, against a bar of 9% and 39% for predicting no change", "least_change_taken_as_resolved": "26%"}, "mean bond length": {"bar": "missed, with an error in a change of 2.7% among films, against a bar of 2% and 22% for predicting no change", "least_change_taken_as_resolved": "4%"}, "mean coordination number": {"bar": "missed, with an error in a change of 13% (15% among films), against a bar of 10% and 69% for predicting no change", "least_change_taken_as_resolved": "17%"}}}, "atoms_in_the_cell": {"Al": 7, "N": 15, "O": 50, "Si": 31}, "density_g_per_cm3": 2.708, "youngs_modulus_gpa": 136.421, "mean_coordination": 4.053, "mean_bond_length_angstrom": 1.688, "formation_energy_ev_per_atom": -2.505, "bulk_modulus_gpa": 83.502, "shear_modulus_gpa": 55.559, "failures": [], "structure_from_the_learned_potential": {"cubic_cell_side_angstrom": 10.835, "positions_angstrom": {"Al": [[7.478, 2.459, 7.356], [0.016, 8.091, 0.052], [4.525, 9.81, 7.337], [1.844, 5.499, 4.85], [2.769, 4.764, 2.152], [3.105, 6.39, 9.905], [2.613, 9.208, 9.328]], "N": [[7.837, 2.701, 10.046], [3.355, 2.12, 9.151], [8.8, 6.765, 8.555], [5.198, 3.269, 0.111], [2.334, 7.497, 8.752], [4.315, 3.795, 2.787], [10.221, 2.219, 5.147], [1.804, 10.483, 8.282], [4.394, 9.509, 9.122], [6.128, 5.59, 4.331], [8.089, 9.968, 2.367], [0.605, 7.908, 1.823], [7.694, 3.509, 5.876], [9.037, 8.493, 10.711], [0.696, 8.347, 6.51]], "O": [[10.619, 2.115, 10.502], [7.494, 0.822, 7.009], [3.884, 10.413, 3.962], [7.786, 1.566, 3.88], [6.739, 1.375, 1.404], [5.819, 0.878, 9.636], [8.816, 3.928, 3.485], [9.758, 4.363, 9.229], [5.585, 6.966, 2.168], [9.79, 3.927, 1.09], [3.37, 4.814, 9.343], [1.813, 10.509, 2.242], [8.151, 9.94, 5.2], [6.75, 5.188, 9.637], [3.875, 1.262, 2.015], [10.45, 0.026, 6.793], [9.513, 2.223, 7.941], [2.041, 8.612, 4.156], [4.089, 0.793, 7.344], [1.43, 3.859, 4.688], [1.095, 5.19, 2.315], [4.909, 3.99, 5.592], [8.26, 9.377, 7.91], [5.871, 2.824, 7.956], [3.385, 9.134, 6.265], [10.093, 8.836, 4.094], [0.379, 5.886, 7.687], [1.614, 9.164, 10.833], [3.194, 6.061, 0.983], [6.649, 5.666, 7.076], [8.129, 0.055, 10.598], [2.43, 6.261, 6.249], [6.408, 9.057, 0.258], [9.431, 6.163, 2.324], [6.023, 9.531, 6.598], [4.829, 8.039, 4.35], [6.382, 7.642, 8.798], [7.529, 7.808, 3.84], [1.301, 2.018, 7.199], [0.641, 2.502, 2.484], [3.434, 8.531, 1.816], [7.352, 4.597, 1.29], [2.852, 3.361, 0.778], [0.478, 6.625, 4.284], [2.032, 1.375, 4.207], [3.289, 5.665, 3.822], [0.136, 6.468, 10.244], [4.606, 7.334, 10.559], [9.332, 1.4, 1.818], [10.575, 8.938, 8.822]], "Si": [[10.398, 2.452, 1.282], [3.621, 3.473, 10.125], [8.994, 8.433, 8.975], [3.572, 8.998, 4.704], [1.546, 7.001, 7.356], [5.518, 8.542, 9.822], [2.463, 1.165, 8.0], [1.867, 9.009, 1.643], [8.777, 4.701, 2.073], [6.05, 7.17, 3.745], [0.583, 8.239, 4.824], [4.329, 2.736, 1.554], [7.06, 1.249, 10.603], [0.842, 2.499, 4.127], [4.643, 4.704, 4.131], [6.434, 4.691, 5.796], [7.947, 0.865, 2.432], [9.503, 2.831, 9.525], [7.165, 6.262, 8.486], [10.219, 5.871, 8.952], [2.898, 0.52, 3.113], [4.268, 7.253, 1.34], [7.954, 9.498, 0.646], [8.483, 9.125, 3.862], [6.784, 3.993, 10.702], [4.918, 1.684, 8.536], [7.489, 10.109, 6.67], [0.482, 9.703, 7.543], [10.59, 1.643, 6.745], [0.187, 6.475, 2.569], [8.607, 2.795, 4.63]]}}, "structure_relaxed_by_dft": {"cubic_cell_side_angstrom": 10.827, "positions_angstrom": {"Al": [[7.477, 2.455, 7.347], [0.026, 8.098, 0.027], [4.523, 9.808, 7.326], [1.844, 5.496, 4.841], [2.768, 4.753, 2.15], [3.103, 6.381, 9.906], [2.618, 9.208, 9.327]], "N": [[7.831, 2.7, 10.047], [3.357, 2.11, 9.145], [8.794, 6.758, 8.537], [5.193, 3.271, 0.106], [2.339, 7.498, 8.751], [4.316, 3.787, 2.786], [10.209, 2.214, 5.145], [1.798, 10.48, 8.281], [4.393, 9.523, 9.113], [6.123, 5.581, 4.333], [8.09, 9.97, 2.369], [0.599, 7.907, 1.812], [7.694, 3.518, 5.879], [9.024, 8.48, 10.71], [0.69, 8.339, 6.511]], "O": [[10.618, 2.107, 10.487], [7.484, 0.821, 6.997], [3.889, 10.399, 3.96], [7.767, 1.579, 3.881], [6.727, 1.371, 1.4], [5.825, 0.877, 9.617], [8.827, 3.929, 3.48], [9.744, 4.352, 9.204], [5.593, 6.96, 2.164], [9.789, 3.929, 1.076], [3.362, 4.809, 9.332], [1.801, 10.5, 2.253], [8.156, 9.935, 5.197], [6.744, 5.194, 9.634], [3.862, 1.254, 2.008], [10.434, 0.021, 6.795], [9.49, 2.215, 7.933], [2.046, 8.595, 4.151], [4.085, 0.795, 7.325], [1.43, 3.858, 4.681], [1.097, 5.187, 2.312], [4.897, 3.981, 5.599], [8.26, 9.37, 7.901], [5.873, 2.831, 7.949], [3.379, 9.126, 6.265], [10.095, 8.838, 4.087], [0.394, 5.873, 7.687], [1.619, 9.168, 0.001], [3.206, 6.044, 0.981], [6.626, 5.671, 7.078], [8.131, 0.052, 10.587], [2.431, 6.262, 6.236], [6.391, 9.071, 0.273], [9.422, 6.168, 2.315], [6.019, 9.517, 6.591], [4.829, 8.02, 4.349], [6.392, 7.655, 8.812], [7.534, 7.804, 3.841], [1.296, 2.015, 7.191], [0.647, 2.493, 2.482], [3.43, 8.521, 1.818], [7.343, 4.585, 1.296], [2.848, 3.358, 0.779], [0.478, 6.618, 4.277], [2.034, 1.37, 4.218], [3.286, 5.659, 3.814], [0.121, 6.46, 10.242], [4.593, 7.345, 10.552], [9.318, 1.415, 1.818], [10.571, 8.923, 8.833]], "Si": [[10.398, 2.452, 1.278], [3.615, 3.468, 10.117], [8.98, 8.425, 8.974], [3.576, 8.985, 4.703], [1.557, 6.997, 7.356], [5.511, 8.555, 9.823], [2.462, 1.165, 7.995], [1.861, 9.003, 1.649], [8.774, 4.7, 2.068], [6.059, 7.157, 3.745], [0.584, 8.23, 4.824], [4.331, 2.73, 1.554], [7.059, 1.243, 10.594], [0.839, 2.493, 4.129], [4.638, 4.693, 4.132], [6.426, 4.685, 5.801], [7.935, 0.871, 2.437], [9.49, 2.825, 9.521], [7.16, 6.268, 8.483], [10.21, 5.863, 8.943], [2.897, 0.518, 3.116], [4.271, 7.246, 1.343], [7.95, 9.489, 0.652], [8.485, 9.124, 3.856], [6.775, 3.994, 10.696], [4.921, 1.685, 8.521], [7.487, 10.101, 6.661], [0.477, 9.692, 7.547], [10.576, 1.638, 6.741], [0.187, 6.474, 2.558], [8.602, 2.803, 4.629]]}}, "run_times": ["melt and quench on the learned potential PET-MAD-S 1.6 (with VASP's single points, to correct its pressure), 6 runs (98 to 103 atoms): 5,255 to 7,282 s each on 4 vCPUs (AMD EPYC, Intel Xeon).", "r²SCAN+rVV10 relaxation in VASP, 6 runs (98 to 103 atoms): 267 to 547 s each on 16 vCPUs (AMD EPYC, Intel Xeon).", "r²SCAN response to a field in VASP, 4 runs (98 to 103 atoms): 703 to 1,832 s each on 16 vCPUs (AMD EPYC, Intel Xeon).", "r²SCAN response to a field in VASP (again, by damped steps, as the Born charges had missed their sum rule) (103 atoms): 1,991 s on 16 vCPUs (AMD EPYC).", "r²SCAN+rVV10 force constants in VASP, 4 runs (98 to 103 atoms): 446 to 771 s each on 16 vCPUs (AMD EPYC).", "r²SCAN+rVV10 elastic constants in VASP, 6 runs (98 to 103 atoms): 616 to 1,513 s each on 16 vCPUs (AMD EPYC, Intel Xeon).", "HSE06 levels in VASP, 4 runs (98 to 103 atoms): 114 to 153 s each on 16 vCPUs (AMD EPYC, Intel Xeon).", "r²SCAN optical spectrum in VASP, 4 runs (98 to 103 atoms): 319 to 822 s each on 16 vCPUs (AMD EPYC, Intel Xeon)."]}